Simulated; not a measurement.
{"formula": "CsNiPaTe3", "space_group": "P2_1/m", "property": "electric field gradients and quadrupole couplings", "method": {"name": "r²SCAN+rVV10", "program": "our DFT code", "known_error": "In our tests on 74 crystals, none a known magnet or with a U, 83 quadrupole couplings lay typically 10% from the measured ones, but small ones can be far off, and in four salts with nearly degenerate d orbitals Fe's Mössbauer splittings were mostly 1.6 to 3 times too large."}, "notes": ["The gradients are for atoms at rest. Vzz is the tensor's principal value of largest size. A coupling is the size of eQVzz/h, for the isotope's tabulated quadrupole moment Q (Stone, IAEA, INDC(NDS)-0833, 2021). A site's number counts its element's sites in the structure's order.", "Spin–orbit coupling is left out, which can move the gradients at and beside Pa and Te. In our tests it moved some heavy elements' by next to nothing, and Bi's in Bi₂Se₃ by over half.", "The gradient at Ni is less sure than the known error says. In our repeats of gradients over 0.3 × 10²¹ V/m² that passed our other checks, our DFT code's and VASP's sizes differed by over a quarter at 17 of 48 sites of Ni and 12 of 44 of Ir, against 4% of all others.", "The gradients are those of the magnetic state, whose order, uneven filling of the orbitals or slight distortion can give a site a gradient or an asymmetry that the structure's symmetry forbids. Where it makes a site's atoms differ, the largest is given. An NQR line leaves out the hyperfine field of that order, which would split it.", "The remaining notes are on the crystal's structure and ground state.", "Few compounds of Pa have been made, so a missing competing phase is likelier than usual.", "DFT can miss strong correlation in the 5f bands of protactinium, so the real states at the Fermi level may be quite different."], "caution": "Some of these results are doubtful; see the notes after them.", "values": {"sites": {"Cs": {"Vzz_1e21_V_per_m2": -6.17, "asymmetry": 0.73, "Vzz_axis": "at 40° to its shortest bond (to Te)", "isotope": "133Cs", "quadrupole_coupling_size_MHz": 0.511, "highest_NQR_line_MHz": 0.103}, "Ni": {"Vzz_1e21_V_per_m2": 4.83, "asymmetry": 0.56, "isotope": "61Ni", "quadrupole_coupling_size_MHz": 18.9, "highest_NQR_line_MHz": 9.93}, "Pa": {"Vzz_1e21_V_per_m2": null}, "Te1": {"Vzz_1e21_V_per_m2": 17.6, "asymmetry": 0.12}, "Te2": {"Vzz_1e21_V_per_m2": 1.34, "asymmetry": 0.96}, "Te3": {"Vzz_1e21_V_per_m2": -18.7, "asymmetry": 0.89}}}, "structure": {"cell": {"a": 10.223, "b": 4.161, "c": 10.674, "beta": 115.02}, "sites": [["Cs", "2e", 0.2362, 0.25, 0.2741], ["Ni", "2e", 0.113, 0.25, 0.6486], ["Pa", "2e", 0.7037, 0.25, 0.1656], ["Te", "2e", 0.1044, 0.25, 0.8809], ["Te", "2e", 0.5258, 0.25, 0.8436], ["Te", "2e", 0.8333, 0.25, 0.4679]], "relaxed_in": "r²SCAN+rVV10", "starting_structure": "a calculated one from the Alexandria database"}, "ground_state": {"method": "r²SCAN+rVV10", "program": "our DFT code", "energy_above_hull_meV_per_atom": 47, "magnetic_order": "ferrimagnetic", "kind_of_order_is_decided_in_this_method": false}, "notes_on_the_results": {"notes": ["In 10²¹ V/m², Vzz comes out as +11.7 (asymmetry 0.27) at Pa. That isn't given as a value, since the f shell may be partly filled, and this calculation can't be relied on for which of its orbitals are filled.", "At Ni, Te1, Te2 and Te3, a coarser mesh of k-points may change the gradient by up to a quarter, or by 0.04 × 10²¹ V/m² where it is small.", "Where the asymmetry is near 1, Vzz's sign and axis say little.", "The remaining notes are on the crystal's structure and ground state.", "DFT often gives a metal weak moments that the real one lacks, so this one's may not be real.", "Spin–orbit coupling takes the ground state's density of states at the Fermi level from 0.34 to 0.51 per eV per atom. So large a change may come from a sharp peak, and is then unreliable.", "Spin–orbit coupling takes the ground state's largest spin moment from 0.29 to 0.18 μB."]}, "run_times": {"this_property": ["Our DFT code, r²SCAN+rVV10 single point with electric field gradients, 2 runs (12 atoms, spin-polarised): 2.2 min (240 k-points) and 8.4 min (480 k-points) on 16 vCPUs."]}}